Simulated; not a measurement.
{"formula": "CaCu2Sb2", "space_group": "I4/mmm", "property": "plasma frequency and Fermi velocity", "method": {"name": "r²SCAN", "program": "The DFT code and BoltzTraP2 26.3.1", "known_error": "In our tests on 28 metals, its plasma frequencies missed the measured ones by 13% in the median and were mostly too high, most of all in the magnets Fe and FeSn, at 1.7 and 2.6 times the measured."}, "notes": ["BoltzTraP2 interpolated the bands from 1183 irreducible k-points. The sums over the Fermi surface are at 300 K, without spin–orbit coupling. The plasma frequency is Drude's, unscreened. All electrons are taken to have one mean free path λ, which isn't calculated. Correlations that make electrons heavier are left out."], "caution": "The crystal's structure or ground state is in some doubt; see the notes after the results.", "structure": {"cell": {"a": 4.345, "c": 11.646}, "sites": [["Ca", "2a", 0, 0, 0], ["Cu", "4d", 0, 0.5, 0.25], ["Sb", "4e", 0, 0, 0.3725]], "relaxed_in": "r²SCAN", "starting_structure": "a calculated one from the Open Quantum Materials Database"}, "values": {"plasma_frequency_eV": 4.19, "rms_fermi_velocity_1e5_m_per_s": 5.8, "resistivity_times_mean_free_path_1e-16_ohm_m2": 17.5, "lowest_plasma_frequency_eV": 4.02, "highest_plasma_frequency_eV": 4.51, "resistivity_times_mean_free_path_along_best_axis_1e-16_ohm_m2": 14.2, "resistivity_times_mean_free_path_along_worst_axis_1e-16_ohm_m2": 19.7}, "ground_state": {"method": "r²SCAN", "program": "dft", "energy_above_hull_meV_per_atom": 103, "magnetic_order": "none"}, "notes_on_the_results": {"notes": ["The plasma frequency is 4.02 eV in the ab plane and 4.51 along c, with a root mean square of 4.19. On their own k-mesh, these sums have 0.44 states per eV and atom at the Fermi level.", "The resistivity times λ is 19.7 × 10⁻¹⁶ Ω m² in the ab plane and 14.2 along c, with a harmonic mean of 17.5.", "The remaining notes are on the crystal's structure and ground state.", "Another structure of this formula, one built by analogy with a form of SrCu₂Sb₂, in space group P4/nmm, lies 59 meV per atom below the crystal."]}, "run_times": {"this_property": ["r²SCAN single point with band energies, 5 runs (5 atoms, 400 k-points): from 12 s (bands at 87 k-points) to 32 s (bands at 320 k-points) on 4 vCPUs (Intel Xeon), summing to 1.9 min.", "r²SCAN single point with band energies, 2 runs (5 atoms, 400 k-points): 11 s (bands at 444 k-points) and 21 s (bands at 1,183 k-points) on 16 vCPUs (Intel Xeon).", "BoltzTraP2, band interpolation and Boltzmann transport, 4 runs (5 atoms, 3 bands): from 8 s (180 irreducible k-points) to 17 s (1,183 irreducible k-points) on 4 vCPUs (AMD EPYC), summing to 43 s.", "Together these used 19 vCPU-minutes."]}}